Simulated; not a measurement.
{"formula": "ZrCoCuAl", "space_group": "F-43m", "property": "optical response and colour of a metal", "method": {"name": "r²SCAN", "program": "dft", "known_error": "In our tests on 21 metals, its reflectance near 633 nm missed the measured one by 4 percentage points in the median, but by 19 to 28 in copper, TiN and AuAl₂, and in an earlier test by 38 in VN."}, "notes": ["The spectrum is that of independent particles, without local fields or spin–orbit coupling. The free electrons' damping isn't calculated, but taken as 0.1 eV. The transitions between bands are smeared by 0.1 eV, and their lifetimes, which would smooth peaks and dips, are left out.", "A reflectance is a flat surface's at normal incidence, and the colour is that of its mirror reflection in daylight. They and ε are means over polarisations. The film is free-standing and has that mean ε, and the sunlight is AM1.5G. The sphere is far smaller than the wavelength, and a value for a range is a mean over photon energy. The dip is the lowest clear local minimum from 390 to 750 nm, and its place is only rough.", "The lowest plasmon is taken as the first energy at which ε₁ rises through zero with an ε₂ under 2, or under 5 if that zero is sharp. The strongest peak of energy loss can lie far higher. Over 8 eV ε₁ often grazes zero, so the plasmon can be many eV wide, and another zero could have counted. Its energy hasn't been tested against measurement.", "The remaining notes are on the crystal's structure and ground state.", "r²SCAN puts the magnetic metals Cr, Fe and Co too low in energy beside many of their compounds, so one that has been made can seem unstable, most of all where that element is among its competing phases.", "r²SCAN can give a metal moments that are too large, or that the real one lacks, and can choose the wrong order."], "caution": "Some of these results are doubtful; see the notes after them.", "values": {"unscreened_plasma_energy_of_free_electrons_eV": 2.04, "polarisation_of_plasmon_and_onset": "in the direction in which the crystal conducts best", "lowest_plasmon_eV": 15.47, "interband_onset_eV": null, "reflectance_percent": {"450 nm": 42, "550 nm": 45, "633 nm": 47, "650 nm": 48}, "permittivity_at_633_nm": {"ε1": 1.8, "ε2": 15}, "dip_in_reflectance": {"wavelength_nm": 400, "reflectance_percent": 40}, "interband_ε2": {"0.5 eV": 47, "0.75 eV": 47, "1 eV": 45, "1.25 eV": 46, "1.5 eV": 19, "2 eV": 15, "3 eV": 12, "5 eV": 13}, "colour_CIELAB": {"L*": 73, "a*": -1, "b*": 2, "C*": 2}, "sunlight_absorbed_by_an_opaque_piece_percent": 46, "daylight_through_a_10_nm_film_percent": 30, "width_of_hyperbolic_range_eV": null, "absorption_of_a_small_sphere_in_water_um2_per_um3": {"400 to 700 nm": 15, "700 to 1350 nm": 5.4}, "mean_interband_ε2_from_800_to_2500_nm": 41}, "structure": {"cell": {"a": 6.166}, "sites": [["Zr", "4a", 0, 0, 0], ["Co", "4c", 0.25, 0.25, 0.25], ["Cu", "4d", 0.75, 0.75, 0.75], ["Al", "4b", 0.5, 0.5, 0.5]], "relaxed_in": "r²SCAN", "starting_structure": "a calculated one from the Open Quantum Materials Database"}, "ground_state": {"method": "r²SCAN", "program": "dft", "energy_above_hull_meV_per_atom": 51, "magnetic_order": "antiferromagnetic"}, "notes_on_the_results": {"notes": ["The free electrons' plasma energy is 2.04 eV (2.3 at 35° from a, 2.3 at 45° from c and 1.4 at 55° from b). The plasmon is given for light polarised in the direction in which the crystal conducts best. That polarisation's ε₁ first rises through zero at 0.48 eV, but with an ε₂ of 50 that is too damped to count as a plasmon. The lowest zero that is sharp, or has little loss, is the plasmon at 15.47 eV.", "Up to 8 eV, the mean ε₂ of the transitions between bands has local peaks of 55 at 1.1 eV and 15 at 4.2 eV. For light polarised in the direction in which the crystal conducts best, the ε₂ of the transitions between bands is already over 1 at 0.3 eV, the lowest energy that is looked at, so no onset is given. A clear window, in which it stays under 1 just above the plasmon, is looked for only where the plasmon lies under 5 eV.", "The absorption of a small sphere of it in water has no strong, clear peak between 0.5 and 5 eV, but rises to 41 μm² per μm³ by 5 eV. The sphere's plasmon needs ε₁ near −3.5 and a small ε₂.", "From 4.33 eV to 4.63 eV, ε₁ is negative for one polarisation and positive for another, and that is the widest of several such stretches. But to count as hyperbolic it has to be larger in size than ε₂ in both, and no such range is 0.05 eV wide. Within that stretch it comes nearest at 4.39 eV, where ε is −0.78 + 14i at 55° from c and 0.72 + 14i at 38° from a.", "r²SCAN puts the filled d bands of Cu too high, so any transitions from them begin too low, in a true metal by some tenths of an eV. These are the figures of the magnetic order that is given, and can change much with that order. The plasma energy and colour can be far off if the moments are false. Its magnetic order, with its orbitals, has less symmetry than the structure, and so adds to any difference between polarisations. Domains, or warmth, would average that part out.", "The order of its spins splits polarisations that the structure makes alike, so its contrast between polarisations and any hyperbolic range may owe something to that order, and aren't given as values.", "The remaining notes are on the crystal's structure and ground state.", "In its magnetic order, a distortion strains the crystal by up to 0.4% and shifts atoms by up to 0.02 Å, which is averaged out in the structure that is given."]}, "run_times": {"this_property": ["r²SCAN single point with independent-particle optics (8 atoms, 864 k-points, 109 bands, k·p interpolation between the k-points, spin-polarised): 58 s on 16 vCPUs (AMD EPYC)."]}}